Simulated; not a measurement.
{"formula": "La3SnO", "space_group": "C2/m", "property": "Bader charges", "method": {"name": "r²SCAN+rVV10, with Bader's analysis of the density", "program": "our DFT code", "known_error": "In our tests on over 100 crystals, our DFT code's and VASP's mean charges of an element differed by 0.01 e in the median, and by about 0.3 e at most, in perchlorates, where our DFT code's match a calculation with all the electrons."}, "notes": ["Sites are numbered by element in the order of the structure's list, and are given only where an element's atoms differ by 0.05 e or more.", "A Bader charge is not an oxidation state: in a salt it's usually smaller, and in an alloy it also counts how the atoms share the space.", "Our own script averages the atoms' charges, and gives any maximum of the density on a bond between two like atoms of a non-metal or metalloid to those atoms.", "Electrons between the atoms, as in an electride, count as an atom's unless the density has a maximum there.", "The values leave out spin–orbit coupling."], "structure": {"cell": {"a": 14.555, "b": 4.82, "c": 8.931, "beta": 111.72}, "sites": [["La", "2a", 0, 0, 0], ["La", "2c", 0, 0, 0.5], ["La", "4i", 0.2512, 0, 0.3584], ["La", "4i", 0.3341, 0, 0.0052], ["Sn", "4i", 0.4391, 0, 0.7129], ["O", "4i", 0.1849, 0, 0.0738]], "relaxed_in": "r²SCAN+rVV10", "starting_structure": "a calculated one from the Alexandria database"}, "values": {"mean_charges_e": {"La": 1.14, "Sn": -1.97, "O": -1.44}, "charges_of_unlike_sites_e": {"La1": 1.32, "La2": 1.21, "La3": 0.83, "La4": 1.31}, "mean_basin_volumes_Å3": {"La": 29.1, "Sn": 44.5, "O": 13.7}}, "ground_state": {"method": "r²SCAN+rVV10", "program": "our DFT code", "energy_above_hull_meV_per_atom": 93, "magnetic_order": "none"}, "notes_on_the_results": {"notes": ["The remaining notes are on the crystal's structure and ground state.", "The crystal lies 93 meV per atom above another structure of this formula, one from Alexandria in space group Pm-3m."]}, "run_times": {"this_property": ["Our DFT code, r²SCAN+rVV10 single point with Bader charges (10 atoms, 300 k-points): 41 s on 16 vCPUs (Intel Xeon)."]}}